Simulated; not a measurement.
{"formula": "Sr2CaNi9", "space_group": "R-3m", "property": "electric field gradients and quadrupole couplings", "method": {"name": "r²SCAN", "program": "our DFT code", "known_error": "In our tests on 74 crystals, none a known magnet or with a U, 83 quadrupole couplings lay typically 10% from the measured ones, but small ones can be far off, and in four salts with nearly degenerate d orbitals Fe's Mössbauer splittings were mostly 1.6 to 3 times too large."}, "notes": ["The gradients are for atoms at rest. Vzz is the tensor's principal value of largest size. A coupling is the size of eQVzz/h, for the isotope's tabulated quadrupole moment Q (Stone, IAEA, INDC(NDS)-0833, 2021). A site's number counts its element's sites in the structure's order.", "The gradients are those of the magnetic state, whose order, uneven filling of the orbitals or slight distortion can give a site a gradient or an asymmetry that the structure's symmetry forbids. Where it makes a site's atoms differ, the largest is given. An NQR line leaves out the hyperfine field of that order, which would split it.", "The remaining notes are on the crystal's structure and ground state.", "r²SCAN can give a metal moments that are too large, or that the real one lacks, and can choose the wrong order."], "caution": "Some of these results are doubtful; see the notes after them.", "structure": {"cell": {"a": 5.028, "c": 24.648}, "sites": [["Sr", "6c", 0, 0, 0.1394], ["Ca", "3a", 0, 0, 0], ["Ni", "3b", 0, 0, 0.5], ["Ni", "6c", 0, 0, 0.3317], ["Ni", "18h", 0.164, 0.836, 0.4107]], "relaxed_in": "r²SCAN", "starting_structure": "a calculated one from the Alexandria database"}, "values": {"sites": {"Sr": {"Vzz_1e21_V_per_m2": -1.41, "asymmetry": 0.0, "isotope": "87Sr", "quadrupole_coupling_size_MHz": 10.4, "highest_NQR_line_MHz": 1.73}, "Ca": {"Vzz_1e21_V_per_m2": 3.29, "asymmetry": 0.0, "Vzz_axis": "along c", "isotope": "43Ca", "quadrupole_coupling_size_MHz": 3.24, "highest_NQR_line_MHz": 0.695}, "Ni1": {"Vzz_1e21_V_per_m2": -3.29, "asymmetry": 0.0, "isotope": "61Ni", "quadrupole_coupling_size_MHz": 12.9, "highest_NQR_line_MHz": 6.45}, "Ni2": {"Vzz_1e21_V_per_m2": 1.12, "asymmetry": 0.0, "isotope": "61Ni", "quadrupole_coupling_size_MHz": 4.38, "highest_NQR_line_MHz": 2.19}, "Ni3": {"Vzz_1e21_V_per_m2": 1.13, "asymmetry": 0.98, "isotope": "61Ni", "quadrupole_coupling_size_MHz": 4.41, "highest_NQR_line_MHz": 2.54}}}, "ground_state": {"method": "r²SCAN", "program": "our DFT code", "energy_above_hull_meV_per_atom": 62, "magnetic_order": "ferromagnetic", "kind_of_order_is_decided_in_this_method": false}, "notes_on_the_results": {"notes": ["The gradient at Ni1, Ni2 and Ni3 is less sure than the known error says. In our repeats of gradients over 0.3 × 10²¹ V/m² that passed our other checks, our DFT code's and VASP's sizes differed by over a quarter at 17 of 48 sites of Ni and 12 of 44 of Ir, against 4% of all others.", "At Sr, Ni1, Ni2 and Ni3, a coarser mesh of k-points may change the gradient by up to a quarter, or by 0.04 × 10²¹ V/m² where it is small.", "Where the asymmetry is near 1, Vzz's sign and axis say little.", "The remaining notes are on the crystal's structure and ground state.", "The magnetic order is undecided, since the lowest states are too close to rank with confidence."]}, "run_times": {"this_property": ["Our DFT code, r²SCAN single point with electric field gradients, 2 runs (12 atoms, spin-polarised): 25 s (500 k-points) and 45 s (1,323 k-points) on 16 vCPUs (AMD EPYC)."]}}